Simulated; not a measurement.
{"formula": "Mg2RuZn", "space_group": "Imm2", "property": "relaxed structure and formation energy", "method": {"name": "r²SCAN", "program": "dft", "known_error": "On alloys and other crystals with few anions or none in our tests, it missed measured formation enthalpies by 0.05 eV per atom and volumes by 1.5% on average. Its competing phases and elements may have used any of our builds. Put on one zero, their energies agreed within 0.13 meV per atom in nine of ten, but about one magnetic run in fifty ended in another state."}, "notes": ["A learned potential took the relaxation's first steps, and DFT finished it. No distortion of lower symmetry was looked for, except any that an order of spins or orbitals brings, so the crystal may be unstable against one.", "The hull is built from a list of measured and predicted phases of these elements, in the same method. Most of those were relaxed by a learned potential and then loosely by DFT, which in a few left the potential's cell as it was.", "In our tests the cohesive energies of 22 transition metals missed by 0.4 eV per atom on average, and a compound carries its elements' errors in proportion.", "The states at the Fermi level are averaged over about 0.1 eV.", "A label such as Mg1 counts that element's sites, in the structure's order.", "The formation energy is relative to hcp Mg, hcp Ru and hcp Zn.", "Our list of phases has no other structure of this formula, so none was compared."], "values": {"formation_energy_eV_per_atom": -0.072, "energy_above_hull_meV_per_atom": 104, "cohesive_energy_eV_per_atom": 2.87, "band_gap_eV": 0.0, "states_at_fermi_level_per_eV_per_atom": 0.46, "unenhanced_sommerfeld_coefficient_mJ_per_K2_per_mol_of_atoms": 1.07, "density_g_per_cm3": 5.7, "volume_Å3_per_atom": 15.67, "magnetic_order": "none", "dimensions_of_bonding": 3, "is_polar": true, "nearest_neighbours_Å": {"Ru–Zn": 2.6, "Mg–Ru": 2.72, "Mg–Zn": 2.72}, "neighbours": {"Mg1": "4 Ru at 2.72 Å, 4 Zn (2 at 2.81 and 2 at 2.98 Å) and 4 Mg at 2.90 Å [distorted cuboctahedron]", "Mg2": "4 Zn at 2.72 Å, 4 Ru (2 at 2.78 and 2 at 3.01 Å) and 4 Mg at 2.90 Å", "Ru": "4 Zn (2 at 2.60 and 2 at 3.17 Å) and 8 Mg (4 at 2.72, 2 at 2.78 and 2 at 3.01 Å)", "Zn": "4 Ru (2 at 2.60 and 2 at 3.17 Å) and 8 Mg (4 at 2.72, 2 at 2.81 and 2 at 2.98 Å)"}, "shortest_distances_of_other_pairs_Å": {"Ru–Ru": 3.45, "Zn–Zn": 3.45}, "lowest_mixture_of_other_formulas": [{"formula": "Mg2RuZn3", "space_group": "R-3m", "share_of_atoms": 0.5, "formation_energy_eV_per_atom": -0.238, "structure_is_from": "Alexandria"}, {"formula": "Mg3Ru2", "space_group": "P4_132", "share_of_atoms": 0.417, "formation_energy_eV_per_atom": -0.138, "structure_is_from": "the Materials Project"}, {"formula": "Mg", "share_of_atoms": 0.083}], "energy_above_that_mixture_meV_per_atom": 104}, "structure": {"cell": {"a": 3.452, "b": 4.191, "c": 8.669}, "sites": [["Mg", "2a", 0, 0, 0], ["Mg", "2b", 0, 0.5, 0.2316], ["Ru", "2a", 0, 0, 0.4805], ["Zn", "2b", 0, 0.5, 0.7555]], "relaxed_in": "r²SCAN", "before_relaxation": {"source": "a calculated one from the Alexandria database", "space_group": "Imm2", "cell": {"a": 3.467, "b": 4.24, "c": 8.77}, "sites": [["Mg", "2a", 0, 0, 0], ["Mg", "2b", 0, 0.5, 0.2314], ["Ru", "2a", 0, 0, 0.4813], ["Zn", "2b", 0, 0.5, 0.7557]]}}, "notes_on_the_results": {"notes": ["No lower state came from starting with parallel or opposed spins."]}, "run_times": {"relaxation_and_ground_state": ["The learned potential PET-MAD, first guess at the structure, which DFT may not use (4 atoms): 17 s on 4 vCPUs (Intel Xeon).", "r²SCAN single point, 11 runs: from 4 s (4 atoms, 480 k-points, light settings) to 20 s (8 atoms, 240 k-points, spin-polarised, light settings) on 4 vCPUs (AMD EPYC), summing to 2.1 min.", "r²SCAN relaxation (4 atoms, 648 k-points, 7 steps): 19 s on 4 vCPUs (AMD EPYC).", "r²SCAN relaxation (4 atoms, 3,456 k-points, 6 steps): 23 s on 16 vCPUs (AMD EPYC).", "r²SCAN single point with band energies (4 atoms, 768 k-points, bands at 508 k-points): 24 s on 4 vCPUs (AMD EPYC).", "Together these used 19 vCPU-minutes."]}}